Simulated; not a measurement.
{"material": "A free film of tetragonal (P4₂/nmc) HfO2 with (100) faces, 8 layers of cations thick, at its crystal's own lattice, with 3 × (HCl taken up) on each face of the cell", "series": ["A free film of tetragonal (P4₂/nmc) HfO2 with (100) faces, 8 layers of cations thick, at its crystal's own lattice, with both faces ended alike. What changes is the ending.", "A free film of HfO2 with faces that come from the fluorite cube's {110}, 8 layers of cations thick, at its crystal's own lattice, with 3 × (HCl taken up) on each face of the cell. What changes is the phase and its face.", "A free film of tetragonal (P4₂/nmc) HfO2 with (100) faces, 8 layers of cations thick, at its crystal's own lattice, with n × (HCl taken up) on each face of the cell. What changes is the number n.", "A free film of a compound in the phase tetragonal (P4₂/nmc) with (100) faces, 8 layers of cations thick, at its crystal's own lattice, with 3 × (HCl taken up) on each face of the cell. What changes is the compound."], "method": "Plane-wave PAW DFT in VASP 6.6.1, with static nuclei and a 600 eV cutoff, on a neutral periodic film of Hf16O32Cl6H6 with 14 Å of vacuum and a dipole correction. It was cut from the crystal's r²SCAN+rVV10 structure (indexed on a cell of 3.565, 3.565 and 5.157 Å at 90.0°, 90.0° and 90.0°), with a face of 5.157 × 7.131 Å at 90.0°. Energies are on a 2×1 k-mesh that is shifted off Γ. Levels are on a 2×2 one with Γ, which can miss a band's edge, and so are HSE06's energies, as differences from r²SCAN+rVV10's. One-shot HSE06 is HSE06's energy and levels on r²SCAN+rVV10's orbitals, without self-consistency. There is no vibrational energy, substrate or electrode. The learned potential PET-MAD, with an electrostatic term of ours, relaxed 831 arrangements of a face on 2 cuts of the crystal, with the inside held, and then 63 whole films. With its steps, r²SCAN+rVV10 relaxed 3 structures, and this is the lowest that keeps the phase. The others ended +0.08 and +0.11 eV from it. No larger cell was searched, and no other phase unless the film fell into it. Every atom was free, with no symmetry. The other functionals' values are single points on that structure and on its crystal's. By our own marks, a film keeps its phase if at most a twentieth of its middle layers' bonds break, as few are new, and as vectors they lie within 0.3 Å of the crystal's on average, and keep 40% of the differences between their lengths. A bond that moves by over 1.2 Å counts as broken.", "known_errors": ["We have no measured energy for this sort of ending.", "The crystals' ionisation energies in HSE06, one-shot or self-consistent, against 9 from photoemission on oxides and GaN: 7% off on average (our mark is 10%), and 3 are too large in size; the changes between them are 71% off (mark 50%), and 24 of 27 go the right way. This missed our marks.", "A search with twice the effort, from another seed, found a lower form, by over 0.02 J/m², in 3 of 34 films with an ending or moved ions that keep their phase. The largest gain was 0.09 J/m², or 8% of their mean surface energy.", "The records give the forms so found, but a film with no such start may have missed as much.", "With hydrogen on the faces, the levels depend on which of several nearly tied arrangements is lowest. In 33 of our first 94 watered films with several forms, those within 0.1 eV of each other differed by over 0.5 eV in the vacuum's step, and by up to 1.9 eV, or 30% of an ionisation energy.", "In PBEsol, Quantum ESPRESSO's energies for each area differ from VASP's by 1.1% on average, in 82 of our bare films.", "On average over the 348 of our bare HfO2 films that had both, one-shot HSE06 differs from self-consistent HSE06 by 0.3% in the energy for each area, +0.05 eV (+0.6%) in the ionisation energy and +0.13 eV (+2.5%) in the gap.", "Another code, our DFT code, with its own PAW files, puts the polar, antipolar and tetragonal crystals' r²SCAN+rVV10 energies over the monoclinic's within 2.1 meV per cation of VASP's, and within 3.5%."], "doubts": ["Some of these results are doubtful; see the notes after them."], "thickness_at_the_crystal's_density_nm": 1.43, "r²SCAN+rVV10_phase": "Of the 96 bonds that its middle has as cut, it has broken 2, and it has made 0 new. As vectors they lie 0.17 Å from the crystal's, and have 89% of the differences between their lengths. The coordination there is 6.8. So it keeps its phase.", "energies": {"about": "The film's energy over that of its crystal and the gases, for the area of its two faces, so it's their mean. The cell takes up 6 HCl, as free molecules at 0 K.", "surface_energy_J_per_m2": {"r²SCAN+rVV10": -0.298, "r²SCAN": -0.297, "PBEsol": -0.425, "LDA": -0.664, "one-shot HSE06": -0.247}, "the_compound's_usual_phase": "monoclinic (P2₁/c)", "the_film's_energy_over_that_phase's_crystal_and_the_gases_meV_per_cation": {"r²SCAN+rVV10": 42.4, "r²SCAN": 62.4, "PBEsol": 12.9, "LDA": -76.1, "one-shot HSE06": 84.7}, "its_own_crystal's_part_of_that_meV_per_cation": {"r²SCAN+rVV10": 127.8, "r²SCAN": 147.5, "PBEsol": 134.8, "LDA": 114.6, "one-shot HSE06": 155.5}, "coverage": "8.16 × (HCl taken up) per nm²", "energy_of_the_change_from_the_bare_film_eV": {"for": "each (HCl taken up)", "r²SCAN+rVV10": -1.484, "r²SCAN": -1.256, "PBEsol": -1.266, "LDA": -1.65, "one-shot HSE06": -1.089, "methods_agree_on_the_sign": "yes"}}, "r²SCAN+rVV10_stress": {"about": "The film's stress beyond its crystal's, as the mean of its two faces. It's positive where a face would shrink, and x is along the cell's first axis.", "surface_stress_N_per_m": {"xx": -2.13, "yy": 0.99, "xy": 0.08}}, "levels_eV": {"the_top's_vacuum_over_the_bottom's": {"r²SCAN+rVV10": 0.0, "r²SCAN": 0.0, "PBEsol": 0.0, "LDA": 0.0}, "about_the_edges": "Against the vacuum beside each face. The film's own edges are its last filled and first empty levels, wherever in the film they lie. The crystal's edges are those of the bulk, placed by the mean potential at the middle layers' cations, so they leave out surface states and confinement.", "the_film's_own_edges": {"r²SCAN+rVV10": {"top": {"ionisation_energy": 7.81, "electron_affinity": 3.47}, "bottom": {"ionisation_energy": 7.81, "electron_affinity": 3.48}, "gap": 4.34}, "one-shot HSE06": {"top": {"ionisation_energy": 8.45, "electron_affinity": 3.02}, "bottom": {"ionisation_energy": 8.46, "electron_affinity": 3.02}, "gap": 5.43}}, "the_crystal's_edges": {"r²SCAN+rVV10": {"top": {"ionisation_energy": 8.43, "electron_affinity": 3.26}, "bottom": {"ionisation_energy": 8.44, "electron_affinity": 3.26}, "gap": 5.17}, "one-shot HSE06": {"top": {"ionisation_energy": 9.14, "electron_affinity": 2.8}, "bottom": {"ionisation_energy": 9.15, "electron_affinity": 2.8}, "gap": 6.34}}}, "r²SCAN+rVV10_structure": {"about": "Coordinations are Hoppe's effective ones, with their weighted bond lengths. An anion's charge is Bader's, with its hydrogens'. A face's anions are those down to 1.2 Å under its outer layer of cations.", "space_group_within_0.05_A": "P-1", "its_cut_leaves_two_like_faces": true, "the_crystal": {"coordination": 6.8, "bond_A": 2.143, "bader_charge_e": 2.67, "anions": ["8 O on 4 cations at 2.21 Å, -1.34 e"]}, "layers_of_cations_from_the_top": {"coordination": [6.4, 7.1, 6.8, 6.8, 6.8, 6.8, 7.1, 6.4], "bond_A": [2.195, 2.168, 2.151, 2.147, 2.146, 2.151, 2.168, 2.195], "bader_charge_e": [2.59, 2.66, 2.67, 2.68, 2.68, 2.67, 2.66, 2.59]}, "spacings_between_them_A": [1.583, 1.904, 1.744, 1.808, 1.745, 1.903, 1.583], "their_changes_from_the_crystal's_percent": [-11.2, 6.8, -2.2, 1.4, -2.1, 6.8, -11.2], "each_face's_anions_and_any_foreign_ones_inside": {"top": ["2 Cl on 1 cation at 2.46 Å, -0.66 e", "1 Cl on 3 cations at 2.77 Å, -0.70 e", "3 O on 3 cations at 2.08 Å, -1.30 e", "1 OH3 on 0 cations, +0.74 e"], "bottom": ["2 Cl on 1 cation at 2.46 Å, -0.66 e", "1 Cl on 3 cations at 2.77 Å, -0.70 e", "3 O on 3 cations at 2.08 Å, -1.30 e", "1 OH3 on 0 cations, +0.74 e"]}, "cell_A": [[5.157, 0.0, 0.0], [0.0, 7.131, 0.0], [0.0, 0.0, 31.4]], "fractional_positions": {"O": "0.5791 0.4990 0.7769; 0.8042 0.4999 0.7026; 0.2933 0.4982 0.6993; 0.2010 0.0001 0.6858; 0.8089 0.2367 0.6446; 0.8103 0.7614 0.6442; 0.3191 0.7297 0.6397; 0.3161 0.2693 0.6388; 0.2112 0.9972 0.5891; 0.6998 0.4986 0.5878; 0.7114 0.0011 0.5837; 0.1854 0.5018 0.5771; 0.2986 0.2407 0.5300; 0.7980 0.7444 0.5285; 0.7948 0.2557 0.5284; 0.2966 0.7579 0.5270; 0.2063 0.4920 0.4730; 0.7081 0.9942 0.4716; 0.7049 0.5053 0.4715; 0.2043 0.0092 0.4699; 0.3180 0.7480 0.4229; 0.7921 0.2487 0.4163; 0.8037 0.7512 0.4122; 0.2924 0.2525 0.4109; 0.1874 0.9805 0.3611; 0.1845 0.5200 0.3602; 0.6932 0.4884 0.3558; 0.6947 0.0130 0.3554; 0.3029 0.2497 0.3142; 0.2104 0.7516 0.3007; 0.6995 0.7499 0.2974; 0.9246 0.7510 0.2231", "H": "0.4541 0.6084 0.7766; 0.4544 0.3897 0.7766; 0.6734 0.4993 0.7482; 0.8304 0.7506 0.2518; 0.0492 0.8603 0.2234; 0.0498 0.6417 0.2234", "Cl": "0.1362 0.2386 0.7728; 0.1389 0.7598 0.7727; 0.6943 0.9967 0.7202; 0.8096 0.2536 0.2798; 0.3647 0.4900 0.2273; 0.3680 0.0114 0.2272", "Hf": "0.0668 0.2635 0.6954; 0.0682 0.7352 0.6953; 0.5635 0.4992 0.6500; 0.4990 0.9992 0.6399; 0.0071 0.2508 0.5845; 0.0016 0.7488 0.5841; 0.4975 0.5008 0.5301; 0.5071 0.9979 0.5274; 0.9960 0.2520 0.4725; 0.0056 0.7491 0.4699; 0.5018 0.5010 0.4158; 0.4962 0.9990 0.4154; 0.0047 0.2505 0.3600; 0.9401 0.7505 0.3500; 0.4355 0.5146 0.3047; 0.4369 0.9862 0.3045"}}, "notes_on_the_results": {"doubts": ["Some of its molecules are on no cation, and can turn at little cost, so its levels and the vacuum's step are those of just one of many nearly tied arrangements.", "The bare film leaves this phase, so the energy of the change from it includes that, and is only rough. "]}, "run_times": ["a crystal's r²SCAN+rVV10 relaxation in VASP, with steps from PET-MAD, 6 runs (12 atoms): 264 to 519 s each on 8 vCPUs (AMD EPYC).", "a search of the faces with the learned potential PET-MAD, 6 runs (48 to 60 atoms): 226 to 568 s each on 16 vCPUs (AMD EPYC, Intel Xeon).", "a film's r²SCAN+rVV10 relaxation in VASP, with steps from PET-MAD, 10 runs (48 to 60 atoms): 558 to 2,227 s each on 16 vCPUs (AMD EPYC, Intel Xeon).", "relaxations with the learned potential PET-MAD, 4 runs (48 to 60 atoms): 24 to 108 s each on 8 vCPUs (AMD EPYC, Intel Xeon).", "a film's single points in VASP, in r²SCAN+rVV10, r²SCAN, PBEsol and the LDA, with Bader's charges by critic2, 2 runs (48 to 60 atoms): 603 to 983 s each on 16 vCPUs (AMD EPYC).", "a film's one-shot HSE06 single point in VASP, after one in r²SCAN+rVV10, 2 runs (48 to 60 atoms): 631 to 1,234 s each on 16 vCPUs (AMD EPYC).", "a crystal's single points in VASP, in r²SCAN+rVV10, r²SCAN, PBEsol and the LDA, with Bader's charges by critic2, 2 runs (12 atoms): 150 to 288 s each on 8 vCPUs (AMD EPYC).", "a crystal's one-shot HSE06 single point in VASP, after one in r²SCAN+rVV10, 3 runs (12 atoms): 135 to 212 s each on 8 vCPUs (AMD EPYC).", "a crystal's r²SCAN+rVV10 relaxation in VASP, with steps from PET-MAD, 3 runs (12 to 24 atoms): 415 to 482 s each on 16 vCPUs (AMD EPYC).", "a crystal's single points in VASP, in r²SCAN+rVV10, r²SCAN, PBEsol and the LDA, with Bader's charges by critic2 (12 atoms): 176 s on 16 vCPUs (AMD EPYC).", "a film's HSE06 single point in VASP, after one in r²SCAN+rVV10 (48 atoms): 2,950 s on 32 vCPUs (AMD EPYC).", "a crystal's HSE06 single point in VASP, after one in r²SCAN+rVV10 (12 atoms): 969 s on 32 vCPUs (AMD EPYC).", "a molecule's r²SCAN+rVV10 relaxation in VASP, and its single points in the other functionals (2 atoms): 239 s on 16 vCPUs (AMD EPYC)."]}